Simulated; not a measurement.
{"formula": "K3Cu2NiBr9", "space_group": "C2/m", "property": "relaxed structure and formation energy", "method": {"name": "r²SCAN+U+rVV10 (U = 3 eV on Cu and 2.4 eV on Ni)", "program": "dft", "known_error": "On oxides, oxysalts and halides of mono- and divalent Cu in our tests, each left out of the fit of its elements' energies, it missed measured formation enthalpies by 0.02 eV per atom on average. Its competing phases and elements may have used any of our builds. Put on one zero, their energies agreed within 0.13 meV per atom in nine of ten, but about one magnetic run in fifty ended in another state."}, "notes": ["A learned potential took the relaxation's first steps, and DFT finished it. No distortion of lower symmetry was looked for, except any that an order of spins or orbitals brings, so the crystal may be unstable against one.", "The hull is built from a list of measured and predicted phases of these elements, in the same method. Most of those were relaxed by a learned potential and then loosely by DFT, which in a few left the potential's cell as it was.", "The energies of the metals with a U, and of O₂, F₂ and Cl₂, each have a shift that is fitted to measured formation enthalpies.", "A label such as K1 counts that element's sites, in the structure's order.", "The formation energy is relative to bcc K, Cu's fitted energy, Ni's fitted energy and solid Br₂.", "Our list of phases has no other structure of this formula, so none was compared.", "Its gap is called direct or indirect in the zone of the magnetic cell, which is 4 times as large as the crystal's primitive cell and folds its bands.", "In our tests on five chlorides and bromides, the gap in r²SCAN with a U was up to 1.5 eV too narrow.", "r²SCAN+U+rVV10 can choose the wrong magnetic order, or give one to a crystal that really has none.", "Where Cu is beyond divalent, the gap and the moments can be false: r²SCAN with a U gave both to LaCuO₃, whose films are paramagnetic metals (Wang et al., arXiv:2504.07369, 2025).", "With a U, an order of the d orbitals can distort a crystal far more than it really does."], "caution": "Some of these results are doubtful; see the notes after them.", "structure": {"cell": {"a": 13.074, "b": 7.009, "c": 8.842, "beta": 94.06}, "sites": [["K", "2a", 0, 0, 0], ["K", "4i", 0.3378, 0, 0.6779], ["Cu", "4i", 0.3408, 0, 0.1618], ["Ni", "2c", 0, 0, 0.5], ["Br", "2b", 0, 0.5, 0], ["Br", "4e", 0.25, 0.25, 0], ["Br", "4i", 0.1302, 0, 0.3183], ["Br", "8j", 0.1112, 0.257, 0.6471]], "relaxed_in": "r²SCAN+U+rVV10 (U = 3 eV on Cu and 2.4 eV on Ni)", "before_relaxation": {"source": "a calculated one from the Alexandria database", "space_group": "P-3m1", "cell": {"a": 7.278, "c": 8.867}, "sites": [["K", "1a", 0, 0, 0], ["K", "2d", "1/3", "2/3", 0.3298], ["Cu", "2d", "1/3", "2/3", 0.834], ["Ni", "1b", 0, 0, 0.5], ["Br", "3e", 0.5, 0, 0], ["Br", "6i", 0.163, 0.837, 0.6618]]}}, "values": {"formation_energy_eV_per_atom": -1.047, "energy_above_hull_meV_per_atom": 61, "band_gap_eV": 0.18, "gap_is_direct": false, "least_direct_gap_eV": 0.31, "density_g_per_cm3": 4.2, "volume_Å3_per_atom": 26.94, "magnetic_order": "antiferromagnetic", "kind_of_order_is_decided_in_this_method": false, "net_moment_μB_per_formula_unit": 0.0, "dimensions_of_bonding": 3, "is_polar": false, "nearest_neighbours_Å": {"Ni–Br": 2.42, "Cu–Br": 2.45, "K–Br": 3.18}, "neighbours": {"K1": "12 Br at 3.18 to 3.97 Å [distorted KBr₁₂ cuboctahedron]", "K2": "12 Br at 3.43 to 4.03 Å [KBr₁₂ cuboctahedron]", "Cu": "6 Br (5 at 2.45 to 2.61 and 1 at 3.17 Å) [CuBr₆ octahedron, uneven bonds, angles 82 to 102°]", "Ni": "6 Br (2 at 2.42 and 4 at 2.60 Å) [NiBr₆ octahedron, angles 86 to 94°]", "Br1 and Br2": "2 Cu at 2.51 to 2.61 Å (180° apart) and 4 K at 3.43 to 3.71 Å", "Br3": "1 Ni at 2.42 Å, 1 Cu at 3.17 Å and 4 K (1 at 3.18, 2 at 3.53 and 1 at 4.03 Å)", "Br4": "1 Cu at 2.45 Å, 1 Ni at 2.60 Å (Cu–Br–Ni 159°) and 4 K (2 at 3.45 to 3.46 and 2 at 3.97 to 3.99 Å)"}, "lowest_mixture_of_other_formulas": [{"formula": "KCuBr3", "space_group": "P2_1/c", "share_of_atoms": 0.667, "formation_energy_eV_per_atom": -1.066, "structure_is_by_analogy": true}, {"formula": "NiBr2", "space_group": "R-3m", "share_of_atoms": 0.2, "formation_energy_eV_per_atom": -0.666, "structure_is_from": "the Materials Project"}, {"formula": "KBr", "space_group": "Fm-3m", "share_of_atoms": 0.133, "formation_energy_eV_per_atom": -1.979, "structure_is_from": "the Materials Project"}], "energy_above_that_mixture_meV_per_atom": 61}, "notes_on_the_results": {"notes": ["The crystal's relaxation began in space group P-3m1 with 15 atoms in the primitive cell, and didn't keep that symmetry.", "Through its 6 Br, Cu shares corners with 3 Cu (Cu–Br–Cu 180°) and 3 Ni. Through its 6 Br, Ni shares corners with 6 Cu. That count leaves out K.", "The magnetic order is undecided, since the orders that were compared may have ended in different structures or states.", "Against the structure on which the magnetic orders were first compared, the lowest one's relaxation strains the crystal by up to 6.6% and shifts atoms by up to 0.46 Å.", "Occupations of the d shells' natural orbitals, out of 1 for each spin, with U = 3 eV on Cu and 2.4 eV on Ni: Cu, majority 1.00 × 3, 0.99, 0.98 and minority 1.00 × 3, 0.99, 0.67; Ni, majority 1.00 × 3, 0.99, 0.97 and minority 1.00 × 3, 0.27, 0.17.", "The electrons with a U may settle in several states, and this is the lowest that a search found in this cell. The orbitals with a U have less symmetry than the starting structure, and the atoms were free to follow."]}, "run_times": {"relaxation_and_ground_state": ["The learned potential PET-OMat, first guess at the structure, which DFT may not use (15 atoms): 9 s on 4 vCPUs (AMD EPYC).", "r²SCAN+U+rVV10 single point, 8 runs (15 atoms): from 18 s (36 k-points, spin-polarised, light settings) to 90 s (36 k-points, spin-polarised) on 4 vCPUs (Intel Xeon), summing to 6.4 min.", "r²SCAN+U+rVV10 single point, 23 runs (spin-polarised): from 9 s (30 atoms, 32 k-points, light settings) to 4.8 min (60 atoms, 96 k-points) on 16 vCPUs, summing to 15 min.", "r²SCAN+U+rVV10 search for the lowest filling of the orbitals, 2 runs (15 atoms, 9 k-points, spin-polarised, light settings): 35 s to 5.6 min each on 4 vCPUs (Intel Xeon).", "r²SCAN+U+rVV10 search for the lowest filling of the orbitals (60 atoms, 3 k-points, spin-polarised, light settings): 76 s on 16 vCPUs (Intel Xeon).", "r²SCAN+U+rVV10 relaxation, 7 runs (spin-polarised): from 31 s (15 atoms, 135 k-points, 4 steps) to 5.8 min (60 atoms, 30 k-points, 11 steps) on 16 vCPUs, summing to 16 min.", "r²SCAN+U+rVV10 single point with band energies, 2 runs (60 atoms, 96 k-points, spin-polarised): 3.7 min (bands at 28 k-points) and 6.5 min (bands at 36 k-points) on 16 vCPUs (Intel Xeon).", "Together these used 12 vCPU-hours."]}}